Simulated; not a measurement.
{"material": "amorphous Nb₀.₉Ti₀.₁O₂.₄₅ on SiGe", "family": "amorphous insulators on silicon, germanium and other cubic channels", "design": {"channel": "SiGe", "host": "Nb", "guest": "Ti", "share": 0.1, "nitrogen": 0}, "what": "one periodic stack of amorphous Nb₀.₉Ti₀.₁O₂.₄₅ and SiGe(001), with two interfaces", "formula": "Nb30Ti3Ge44O97Si44", "method": "A stack is periodic, with two abrupt interfaces on SiGe(001), and has no native oxide, interlayer, hydrogen or fixed charge. The insulator has just enough extra anions to take the electrons of the faces' cut bonds. The channel is an unstrained, ordered cell of eight atoms, and not a random alloy. The insulator was melted and quenched between the faces by the learned potential PET-MAD, with every mass set to 25 u, under restraints that keep the channel whole, its back bonds free of anions, the anions apart and the film unpolarised. Then r²SCAN relaxed it for up to about eight steps at one k-point, with the channel's inner planes held, and lined up the two sides by the potentials at their atoms. The insulator's edges are medians over 6 cells of the glass alone, which PET-MAD quenched and r²SCAN relaxed. They are from PBE0 with 1/ε∞ of exact exchange, in one snapshot of PET-MAD's zero-point and 300 K vibrations. The channel's edges are HSE06's at r²SCAN's lattice, with the valence edge raised as spin–orbit coupling raises r²SCAN's. The code is our DFT code, but for the channel's lattice and spin–orbit shift and the glass's ε∞, which are VASP's.", "check_against_measurements": {"summary": "This method failed its check, against internal photoemission from one group on 12 channels and photoemission from seven groups on silicon. Between channels, a change in the insulator's conduction edge over the channel's valence edge was 0.68 eV off (root mean square), where 0.5 was allowed and predicting no change gives 0.70. A change of insulator was 0.69 eV off for electrons, against 0.64, and 0.87 for holes, against 0.92. Without silica, both were about twice as far off as predicting no change. Against internal photoemission, the conduction edges of insulators other than silica lay 0.5 eV too low on silicon, on average, and 0.5 eV too high on germanium. Barriers for holes were 0.7 eV too high on average, and Al₂O₃'s and HfO₂'s on silicon 0.9 to 2.3 eV too high. Nine of the alloy channels weren't compared, SiGe among them. The channel's gap, which the barrier for electrons subtracts, is unchecked, as are the density, the permittivity and the bonds.", "properties": {}}, "caveats": ["The potential feels no long-range field, and it sets where the ions near the interface end up, and so the interface's dipole. Melting eight pairs again in r²SCAN moved their mean barriers by up to 0.7 eV, and the standard errors leave that out.", "A stack has a gap if r²SCAN gives it over 0.3 eV at its one k-point. The others are averaged in, and the mean is unsound if they are the majority.", "By our own rule, a cell is partly crystallised if its cations' strongest Bragg peak is over half a perfect crystal's. Glassy ones have 0.15 to 0.4 of it, and some lie between.", "The hybrid's gaps of these glasses can miss those of real films by about 2 eV either way. Silica's is 9.9 eV against a measured 8.9 (Afanas'ev and Stesmans, 2000)."], "this_stack": {"electron_barrier_ev": 0.372, "hole_barrier_ev": 4.151, "r2scan_gap_at_one_k_point_ev": 0.348}, "mean_of_all_stacks": {"electron_barrier_ev": 0.386, "hole_barrier_ev": 4.137, "percent_with_a_gap": 60.0}, "partly_crystallised": false, "strongest_bragg_peak_of_the_cations": 0.244, "mean_atom_of_the_channel_faces": {"bonds_to_insulator_anions": 2.062, "bonds_to_insulator_cations": 0.0, "bonds_along_the_face": 0.0, "share_with_under_four_bonds": 0.0}, "largest_force_left_ev_angstrom": 0.083, "quench_ps": 14.1, "structure_from_learned_potential": {"lattice_angstrom": [[11.106, 0.0, 0.0], [0.0, 11.106, 0.0], [0.0, 0.0, 34.938]], "sites_fractional": [["Si", 0.0092, 0.0065, 0.4005], ["Ge", 0.2143, 0.2148, 0.396], ["Si", 0.9722, 0.4769, 0.3991], ["Ge", 0.2658, 0.7866, 0.3928], ["Si", 0.4804, 0.9815, 0.402], ["Ge", 0.768, 0.2684, 0.3961], ["Si", 0.5212, 0.5165, 0.3964], ["Ge", 0.7384, 0.7256, 0.4017], ["Si", 0.112, 0.3721, 0.3592], ["Ge", 0.3793, 0.1192, 0.3591], ["Si", 0.1155, 0.8864, 0.3551], ["Ge", 0.3774, 0.6252, 0.3589], ["Si", 0.6206, 0.3756, 0.357], ["Ge", 0.8833, 0.1213, 0.3585], ["Si", 0.622, 0.8752, 0.3627], ["Ge", 0.8793, 0.6212, 0.3582], ["Si", 0.0003, 0.2486, 0.3175], ["Ge", 0.2487, 0.0027, 0.3169], ["Si", 0.0022, 0.7485, 0.3185], ["Ge", 0.2439, 0.4988, 0.3202], ["Si", 0.5006, 0.2479, 0.3189], ["Ge", 0.7453, 0.9995, 0.3206], ["Si", 0.5047, 0.7509, 0.3195], ["Ge", 0.7464, 0.5011, 0.3177], ["Si", 0.1223, 0.125, 0.2781], ["Ge", 0.3778, 0.375, 0.2781], ["Si", 0.1223, 0.625, 0.2781], ["Ge", 0.3778, 0.875, 0.2781], ["Si", 0.6223, 0.125, 0.2781], ["Ge", 0.8778, 0.375, 0.2781], ["Si", 0.6223, 0.625, 0.2781], ["Ge", 0.8778, 0.875, 0.2781], ["Si", 0.0027, 0.0, 0.2384], ["Ge", 0.2472, 0.25, 0.2384], ["Si", 0.0027, 0.5, 0.2384], ["Ge", 0.2472, 0.75, 0.2384], ["Si", 0.5027, 0.0, 0.2384], ["Ge", 0.7472, 0.25, 0.2384], ["Si", 0.5027, 0.5, 0.2384], ["Ge", 0.7472, 0.75, 0.2384], ["Si", 0.1223, 0.375, 0.1987], ["Ge", 0.3778, 0.125, 0.1987], ["Si", 0.1223, 0.875, 0.1987], ["Ge", 0.3778, 0.625, 0.1987], ["Si", 0.6223, 0.375, 0.1987], ["Ge", 0.8778, 0.125, 0.1987], ["Si", 0.6223, 0.875, 0.1987], ["Ge", 0.8778, 0.625, 0.1987], ["Si", 0.0027, 0.25, 0.1589], ["Ge", 0.2472, 0.0, 0.1589], ["Si", 0.0027, 0.75, 0.1589], ["Ge", 0.2472, 0.5, 0.1589], ["Si", 0.5027, 0.25, 0.1589], ["Ge", 0.7472, 0.0, 0.1589], ["Si", 0.5027, 0.75, 0.1589], ["Ge", 0.7472, 0.5, 0.1589], ["Si", 0.1223, 0.125, 0.1192], ["Ge", 0.3778, 0.375, 0.1192], ["Si", 0.1223, 0.625, 0.1192], ["Ge", 0.3778, 0.875, 0.1192], ["Si", 0.6223, 0.125, 0.1192], ["Ge", 0.8778, 0.375, 0.1192], ["Si", 0.6223, 0.625, 0.1192], ["Ge", 0.8778, 0.875, 0.1192], ["Si", 0.0003, 0.002, 0.0784], ["Ge", 0.2449, 0.2502, 0.0776], ["Si", 0.0045, 0.4963, 0.0789], ["Ge", 0.2458, 0.7538, 0.0781], ["Si", 0.5035, 0.9977, 0.0788], ["Ge", 0.7577, 0.2404, 0.081], ["Si", 0.5, 0.5006, 0.0811], ["Ge", 0.7481, 0.7542, 0.0792], ["Si", 0.107, 0.3617, 0.036], ["Ge", 0.382, 0.1253, 0.0396], ["Si", 0.1187, 0.8796, 0.0373], ["Ge", 0.3818, 0.6276, 0.0407], ["Si", 0.6233, 0.3665, 0.0475], ["Ge", 0.8941, 0.1378, 0.0367], ["Si", 0.6241, 0.8762, 0.0377], ["Ge", 0.8906, 0.636, 0.0418], ["Si", 0.044, 0.2466, 0.9766], ["Ge", 0.2366, 0.0227, 0.9982], ["Si", 0.0276, 0.7311, 0.9971], ["Ge", 0.2346, 0.511, 0.0042], ["Si", 0.5314, 0.2326, 0.0047], ["Ge", 0.7408, 0.0225, 0.9988], ["Si", 0.5235, 0.7279, 0.0003], ["Ge", 0.7345, 0.5152, 0.0142], ["O", 0.0265, 0.5505, 0.4348], ["O", 0.6608, 0.6881, 0.8431], ["O", 0.4665, 0.2558, 0.486], ["Nb", 0.2827, 0.5564, 0.5522], ["O", 0.3999, 0.276, 0.7497], ["O", 0.5304, 0.0479, 0.4401], ["O", 0.2369, 0.311, 0.8141], ["O", 0.9968, 0.501, 0.7137], ["Ti", 0.3826, 0.8669, 0.9228], ["O", 0.5922, 0.4802, 0.7001], ["O", 0.7929, 0.9771, 0.9526], ["O", 0.4805, 0.2175, 0.825], ["Nb", 0.5792, 0.84, 0.861], ["O", 0.9654, 0.781, 0.9583], ["O", 0.3616, 0.2746, 0.6097], ["O", 0.1127, 0.104, 0.4144], ["O", 0.9841, 0.5772, 0.6326], ["O", 0.1332, 0.6325, 0.9913], ["O", 0.1818, 0.6616, 0.7583], ["O", 0.442, 0.7319, 0.8854], ["O", 0.4395, 0.7348, 0.8136], ["O", 0.8507, 0.4288, 0.819], ["O", 0.1933, 0.7518, 0.4375], ["O", 0.9424, 0.9653, 0.8977], ["O", 0.7075, 0.5563, 0.7884], ["Nb", 0.5848, 0.6842, 0.5694], ["O", 0.3431, 0.9571, 0.8075], ["Nb", 0.5289, 0.2583, 0.6292], ["O", 0.7108, 0.2023, 0.8248], ["O", 0.1064, 0.5116, 0.5545], ["O", 0.5361, 0.1004, 0.611], ["Nb", 0.8624, 0.1092, 0.9119], ["O", 0.6271, 0.1373, 0.9871], ["O", 0.5536, 0.4197, 0.7715], ["O", 0.2692, 0.5052, 0.6899], ["O", 0.0793, 0.3533, 0.9468], ["O", 0.6934, 0.2658, 0.5149], ["Nb", 0.6251, 0.0112, 0.5721], ["Nb", 0.4607, 0.8815, 0.7709], ["O", 0.0981, 0.8642, 0.8104], ["Nb", 0.6658, 0.0832, 0.7834], ["O", 0.6697, 0.2426, 0.7534], ["O", 0.619, 0.6153, 0.4082], ["Nb", 0.9643, 0.5376, 0.5811], ["O", 0.7157, 0.8802, 0.8853], ["O", 0.4218, 0.5088, 0.8204], ["O", 0.703, 0.22, 0.44], ["Ti", 0.5502, 0.5768, 0.6578], ["O", 0.987, 0.7002, 0.4941], ["Nb", 0.0709, 0.2553, 0.8374], ["O", 0.4322, 0.682, 0.673], ["O", 0.5268, 0.553, 0.9271], ["Nb", 0.863, 0.8169, 0.9142], ["O", 0.4643, 0.7816, 0.962], ["Nb", 0.5331, 0.611, 0.7828], ["O", 0.2684, 0.2686, 0.4416], ["O", 0.7744, 0.0241, 0.5821], ["O", 0.5332, 0.0195, 0.751], ["Nb", 0.351, 0.3852, 0.4684], ["O", 0.6815, 0.73, 0.526], ["O", 0.7941, 0.5013, 0.5044], ["Nb", 0.5943, 0.2546, 0.8723], ["O", 0.4847, 0.4596, 0.6319], ["Nb", 0.2974, 0.3957, 0.6417], ["O", 0.3459, 0.43, 0.5246], ["Nb", 0.8104, 0.5974, 0.8357], ["O", 0.7969, 0.5163, 0.8848], ["Nb", 0.5413, 0.3266, 0.7167], ["O", 0.5889, 0.9451, 0.8181], ["O", 0.2332, 0.5018, 0.463], ["Ti", 0.3608, 0.623, 0.8544], ["Nb", 0.4385, 0.4082, 0.9277], ["O", 0.606, 0.5146, 0.5509], ["Nb", 0.3046, 0.6731, 0.7092], ["O", 0.4145, 0.589, 0.7467], ["O", 0.6998, 0.143, 0.8968], ["O", 0.8714, 0.3812, 0.4134], ["O", 0.6213, 0.6179, 0.9945], ["O", 0.777, 0.7169, 0.4512], ["Nb", 0.3927, 0.3333, 0.7994], ["O", 0.641, 0.3137, 0.5929], ["O", 0.42, 0.6617, 0.5627], ["O", 0.9219, 0.1921, 0.9556], ["O", 0.2873, 0.4655, 0.9568], ["O", 0.4647, 0.4539, 0.4352], ["Nb", 0.0871, 0.5351, 0.6759], ["O", 0.9328, 0.9271, 0.4276], ["O", 0.8811, 0.6574, 0.5592], ["O", 0.625, 0.4, 0.8435], ["O", 0.1595, 0.1055, 0.8494], ["O", 0.7815, 0.4615, 0.9679], ["O", 0.1331, 0.3768, 0.6496], ["Nb", 0.8172, 0.6621, 0.5002], ["O", 0.8666, 0.4008, 0.5745], ["O", 0.8927, 0.7238, 0.8718], ["O", 0.4321, 0.2722, 0.8944], ["O", 0.3768, 0.8847, 0.4134], ["O", 0.7937, 0.0108, 0.7708], ["Nb", 0.5971, 0.1609, 0.4779], ["O", 0.9461, 0.1987, 0.8758], ["Nb", 0.2125, 0.9526, 0.8399], ["O", 0.2047, 0.6508, 0.8411], ["O", 0.5728, 0.8529, 0.5815], ["O", 0.2501, 0.8782, 0.8847], ["O", 0.9442, 0.6436, 0.8027], ["O", 0.1439, 0.1407, 0.9788], ["Nb", 0.7009, 0.5379, 0.9276], ["O", 0.5807, 0.7606, 0.7596], ["O", 0.3505, 0.8286, 0.7349], ["O", 0.3004, 0.9606, 0.9566], ["O", 0.6241, 0.2443, 0.6757], ["Nb", 0.7102, 0.366, 0.7976], ["O", 0.602, 0.0454, 0.5183], ["O", 0.6416, 0.6465, 0.6193], ["Nb", 0.1028, 0.6967, 0.8012], ["O", 0.9912, 0.2445, 0.7956], ["O", 0.226, 0.6687, 0.5157], ["Nb", 0.1493, 0.4669, 0.911], ["O", 0.3209, 0.4949, 0.8891], ["O", 0.7434, 0.6994, 0.9332], ["Nb", 0.7146, 0.3897, 0.5482], ["O", 0.0822, 0.4075, 0.8649], ["O", 0.1571, 0.6993, 0.6843], ["O", 0.4671, 0.3208, 0.9739], ["O", 0.4892, 0.9506, 0.896], ["O", 0.2721, 0.5253, 0.6066], ["O", 0.4142, 0.3051, 0.6781], ["O", 0.081, 0.6035, 0.9154], ["Nb", 0.1272, 0.6434, 0.4703], ["O", 0.6213, 0.3626, 0.9148]]}, "structure_after_r2scan": {"lattice_angstrom": [[11.106, 0.0, 0.0], [0.0, 11.106, 0.0], [0.0, 0.0, 34.938]], "sites_fractional": [["Si", 0.0077, 0.0016, 0.3977], ["Ge", 0.2094, 0.2109, 0.395], ["Si", 0.9726, 0.4755, 0.397], ["Ge", 0.2672, 0.786, 0.3911], ["Si", 0.4799, 0.9803, 0.3999], ["Ge", 0.7671, 0.2714, 0.3948], ["Si", 0.5221, 0.5176, 0.3942], ["Ge", 0.737, 0.7263, 0.4002], ["Si", 0.1124, 0.3689, 0.3586], ["Ge", 0.378, 0.1219, 0.3593], ["Si", 0.1183, 0.8839, 0.3541], ["Ge", 0.3754, 0.6244, 0.3586], ["Si", 0.621, 0.3756, 0.3562], ["Ge", 0.8804, 0.1229, 0.3586], ["Si", 0.6233, 0.8752, 0.3621], ["Ge", 0.8801, 0.6242, 0.358], ["Si", 0.998, 0.2473, 0.317], ["Ge", 0.2499, 0.0027, 0.3163], ["Si", 0.003, 0.7489, 0.3176], ["Ge", 0.2437, 0.4969, 0.3195], ["Si", 0.5001, 0.2483, 0.3183], ["Ge", 0.7458, 0.9997, 0.3197], ["Si", 0.504, 0.7505, 0.3191], ["Ge", 0.7478, 0.5018, 0.3174], ["Si", 0.1223, 0.125, 0.2781], ["Ge", 0.3778, 0.375, 0.2781], ["Si", 0.1223, 0.625, 0.2781], ["Ge", 0.3778, 0.875, 0.2781], ["Si", 0.6223, 0.125, 0.2781], ["Ge", 0.8778, 0.375, 0.2781], ["Si", 0.6223, 0.625, 0.2781], ["Ge", 0.8778, 0.875, 0.2781], ["Si", 0.0027, 0.0, 0.2384], ["Ge", 0.2472, 0.25, 0.2384], ["Si", 0.0027, 0.5, 0.2384], ["Ge", 0.2472, 0.75, 0.2384], ["Si", 0.5027, 0.0, 0.2384], ["Ge", 0.7472, 0.25, 0.2384], ["Si", 0.5027, 0.5, 0.2384], ["Ge", 0.7472, 0.75, 0.2384], ["Si", 0.1223, 0.375, 0.1987], ["Ge", 0.3778, 0.125, 0.1987], ["Si", 0.1223, 0.875, 0.1987], ["Ge", 0.3778, 0.625, 0.1987], ["Si", 0.6223, 0.375, 0.1987], ["Ge", 0.8778, 0.125, 0.1987], ["Si", 0.6223, 0.875, 0.1987], ["Ge", 0.8778, 0.625, 0.1987], ["Si", 0.0027, 0.25, 0.1589], ["Ge", 0.2472, 0.0, 0.1589], ["Si", 0.0027, 0.75, 0.1589], ["Ge", 0.2472, 0.5, 0.1589], ["Si", 0.5027, 0.25, 0.1589], ["Ge", 0.7472, 0.0, 0.1589], ["Si", 0.5027, 0.75, 0.1589], ["Ge", 0.7472, 0.5, 0.1589], ["Si", 0.1223, 0.125, 0.1192], ["Ge", 0.3778, 0.375, 0.1192], ["Si", 0.1223, 0.625, 0.1192], ["Ge", 0.3778, 0.875, 0.1192], ["Si", 0.6223, 0.125, 0.1192], ["Ge", 0.8778, 0.375, 0.1192], ["Si", 0.6223, 0.625, 0.1192], ["Ge", 0.8778, 0.875, 0.1192], ["Si", 0.9982, 0.0037, 0.078], ["Ge", 0.2454, 0.2511, 0.0782], ["Si", 0.0039, 0.4973, 0.079], ["Ge", 0.2468, 0.7538, 0.0784], ["Si", 0.5029, 0.9974, 0.0786], ["Ge", 0.7577, 0.2406, 0.0805], ["Si", 0.4996, 0.5008, 0.0811], ["Ge", 0.7483, 0.7542, 0.0792], ["Si", 0.1119, 0.3664, 0.0363], ["Ge", 0.3818, 0.1268, 0.0392], ["Si", 0.1202, 0.8812, 0.0378], ["Ge", 0.3848, 0.63, 0.0401], ["Si", 0.6227, 0.367, 0.047], ["Ge", 0.8946, 0.1397, 0.0344], ["Si", 0.6249, 0.8757, 0.0371], ["Ge", 0.8901, 0.6362, 0.0409], ["Si", 0.0384, 0.2472, 0.9808], ["Ge", 0.2339, 0.0253, 0.9987], ["Si", 0.0305, 0.7335, 0.998], ["Ge", 0.2351, 0.5155, 0.0056], ["Si", 0.5324, 0.2324, 0.0045], ["Ge", 0.7399, 0.0226, 0.9988], ["Si", 0.5259, 0.7285, 0.9997], ["Ge", 0.7349, 0.514, 0.0144], ["O", 0.0266, 0.5503, 0.4329], ["O", 0.658, 0.6942, 0.8409], ["O", 0.4684, 0.2552, 0.4818], ["Nb", 0.2819, 0.5552, 0.5502], ["O", 0.4064, 0.2853, 0.75], ["O", 0.532, 0.0446, 0.4385], ["O", 0.2422, 0.3152, 0.8137], ["O", 0.0051, 0.5092, 0.7133], ["Ti", 0.3808, 0.8703, 0.9235], ["O", 0.5993, 0.4843, 0.6996], ["O", 0.7925, 0.976, 0.9514], ["O", 0.4838, 0.2197, 0.8246], ["Nb", 0.5749, 0.8476, 0.861], ["O", 0.9697, 0.7854, 0.9586], ["O", 0.3685, 0.2723, 0.6112], ["O", 0.1098, 0.0993, 0.4134], ["O", 0.9924, 0.5771, 0.6314], ["O", 0.136, 0.6359, 0.9898], ["O", 0.1868, 0.6631, 0.757], ["O", 0.4441, 0.7352, 0.8852], ["O", 0.4434, 0.7433, 0.8132], ["O", 0.8517, 0.4381, 0.8212], ["O", 0.1913, 0.7546, 0.436], ["O", 0.9407, 0.9684, 0.8962], ["O", 0.7135, 0.5632, 0.788], ["Nb", 0.5832, 0.6839, 0.5682], ["O", 0.3463, 0.9611, 0.8072], ["Nb", 0.5372, 0.2593, 0.6302], ["O", 0.7137, 0.2095, 0.8249], ["O", 0.104, 0.5145, 0.5526], ["O", 0.5492, 0.1022, 0.612], ["Nb", 0.8639, 0.1134, 0.9112], ["O", 0.6269, 0.1375, 0.9859], ["O", 0.56, 0.4272, 0.7719], ["O", 0.2781, 0.5105, 0.6891], ["O", 0.0706, 0.3562, 0.9494], ["O", 0.6899, 0.2679, 0.5148], ["Nb", 0.6242, 0.0083, 0.5712], ["Nb", 0.4649, 0.8871, 0.7707], ["O", 0.1023, 0.8677, 0.8089], ["Nb", 0.6675, 0.0898, 0.7844], ["O", 0.6766, 0.2503, 0.7539], ["O", 0.6193, 0.6149, 0.4078], ["Nb", 0.964, 0.5397, 0.5801], ["O", 0.7109, 0.8809, 0.8855], ["O", 0.4251, 0.5151, 0.8208], ["O", 0.7061, 0.2191, 0.4395], ["Ti", 0.5548, 0.5814, 0.6575], ["O", 0.9883, 0.6967, 0.4936], ["Nb", 0.0735, 0.2601, 0.8375], ["O", 0.4394, 0.6879, 0.6728], ["O", 0.5201, 0.5562, 0.9271], ["Nb", 0.8626, 0.8251, 0.9171], ["O", 0.4661, 0.7841, 0.9614], ["Nb", 0.5407, 0.6186, 0.7836], ["O", 0.2625, 0.269, 0.4406], ["O", 0.7752, 0.0068, 0.5793], ["O", 0.5366, 0.0257, 0.7509], ["Nb", 0.35, 0.3843, 0.4656], ["O", 0.6794, 0.7289, 0.5252], ["O", 0.7941, 0.5038, 0.5035], ["Nb", 0.5955, 0.2611, 0.8727], ["O", 0.4828, 0.4666, 0.6327], ["Nb", 0.3024, 0.3951, 0.6419], ["O", 0.3422, 0.4294, 0.522], ["Nb", 0.8108, 0.6093, 0.8377], ["O", 0.7849, 0.5275, 0.8854], ["Nb", 0.5487, 0.3326, 0.7175], ["O", 0.5908, 0.9528, 0.8179], ["O", 0.2373, 0.5062, 0.4592], ["Ti", 0.3596, 0.6249, 0.8554], ["Nb", 0.4344, 0.4104, 0.9284], ["O", 0.6028, 0.5147, 0.5486], ["Nb", 0.3113, 0.6777, 0.7092], ["O", 0.4224, 0.5956, 0.7468], ["O", 0.7001, 0.1478, 0.8963], ["O", 0.8704, 0.383, 0.4123], ["O", 0.6213, 0.6152, 0.9914], ["O", 0.7768, 0.7168, 0.4502], ["Nb", 0.3977, 0.3394, 0.8003], ["O", 0.6421, 0.3209, 0.5935], ["O", 0.4178, 0.6585, 0.5626], ["O", 0.9212, 0.1934, 0.9543], ["O", 0.2842, 0.4656, 0.9573], ["O", 0.4633, 0.4505, 0.432], ["Nb", 0.0948, 0.5382, 0.675], ["O", 0.9291, 0.9204, 0.424], ["O", 0.879, 0.6594, 0.5589], ["O", 0.6246, 0.4052, 0.843], ["O", 0.1618, 0.1085, 0.8478], ["O", 0.7804, 0.4622, 0.9672], ["O", 0.1394, 0.3753, 0.6524], ["Nb", 0.818, 0.6647, 0.499], ["O", 0.8669, 0.4026, 0.5734], ["O", 0.888, 0.7311, 0.873], ["O", 0.4294, 0.282, 0.8924], ["O", 0.3774, 0.8834, 0.412], ["O", 0.7962, 0.0197, 0.7717], ["Nb", 0.5976, 0.1574, 0.4755], ["O", 0.9472, 0.2008, 0.8743], ["Nb", 0.2147, 0.9555, 0.8393], ["O", 0.2051, 0.6553, 0.8396], ["O", 0.565, 0.8521, 0.58], ["O", 0.2497, 0.8788, 0.8838], ["O", 0.9469, 0.6487, 0.8036], ["O", 0.1408, 0.1414, 0.9785], ["Nb", 0.6946, 0.5464, 0.9303], ["O", 0.586, 0.7668, 0.7593], ["O", 0.3571, 0.8344, 0.7338], ["O", 0.2992, 0.9653, 0.956], ["O", 0.6319, 0.2476, 0.6766], ["Nb", 0.7155, 0.3741, 0.7982], ["O", 0.6012, 0.0481, 0.5182], ["O", 0.6447, 0.6454, 0.6174], ["Nb", 0.1048, 0.7004, 0.7995], ["O", 0.9952, 0.2593, 0.7953], ["O", 0.2288, 0.6656, 0.5136], ["Nb", 0.1432, 0.467, 0.914], ["O", 0.3156, 0.5028, 0.8896], ["O", 0.744, 0.7067, 0.9347], ["Nb", 0.7146, 0.3922, 0.5468], ["O", 0.0885, 0.408, 0.8657], ["O", 0.1662, 0.7026, 0.6831], ["O", 0.4662, 0.3186, 0.9727], ["O", 0.4848, 0.9562, 0.8954], ["O", 0.2696, 0.5159, 0.6049], ["O", 0.4235, 0.3087, 0.6786], ["O", 0.0701, 0.6013, 0.9159], ["Nb", 0.127, 0.6426, 0.4676], ["O", 0.6199, 0.3673, 0.9146]]}, "definitions": "The barrier for holes is the channel's valence edge less the insulator's, and that for electrons is the insulator's conduction edge less the channel's. By our own rule, the glass's valence edge passes over one filled level for every 20 anions, which in oxides usually puts it 0.2 to 0.7 eV under the highest, and with nitrogen can put it further. Its conduction edge passes over up to as many empty levels that are spread over fewer than ten atoms.", "run_times": ["r²SCAN and HSE06 on the channel's crystal in our DFT code (8 atoms): 40 s on 16 vCPUs (AMD EPYC).", "melt, quench and vibrations of the glass with PET-MAD, 6 runs (100 atoms): 1,045 to 1,788 s each on 4 vCPUs (Intel Xeon).", "r²SCAN relaxation of the glass in our DFT code, 6 runs (100 atoms): 202 to 709 s each on 16 vCPUs (AMD EPYC, Intel Xeon).", "levels of the glass in our DFT code, once with HSE06 and twice with dielectric-dependent PBE0, 6 runs (100 atoms): 362 to 829 s each on 16 vCPUs (AMD EPYC, Intel Xeon).", "melt and quench of the insulator on the channel with PET-MAD, 10 runs (218 atoms): 491 to 1,138 s each on 16 vCPUs (AMD EPYC, Intel Xeon).", "r²SCAN relaxation of the stack in our DFT code, 10 runs (218 atoms): 275 to 552 s each on 16 vCPUs (AMD EPYC, Intel Xeon)."]}